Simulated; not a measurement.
{"formula": "MnCo4Al3", "space_group": "Pmmm", "property": "magnetocrystalline anisotropy and orbital moments", "method": {"name": "r²SCAN with spin–orbit coupling, in the projected form, by second variation, summed by tetrahedra", "program": "dft", "known_error": "On 20 ferromagnetic metals in our tests, given their measured structures and orders, it had the measured easy direction for 16 and the anisotropy constant within a factor of two for 10, but another order can reverse its sign. r²SCAN has no unique form for spins that can tilt. On 60 random magnets with small cells, in the DFT code but with smearing, older PAW data and coarser k-meshes, the spin–orbit part in its multicollinear form, which we trust less, differed from the projected form's by a median of 21%, and had the other sign for 6. In the projected form, second variation came within 10% of self-consistent runs for 56 of the 58 of those that had both."}, "notes": ["The anisotropy field is 2K/M, the magnetic hardness is √(K/μ₀M²), and the bound on the energy product is for a coercivity as large as that field.", "The anisotropy is for 0 K, and includes the dipolar energy. We haven't tested the orbital moments against measurements.", "The remaining notes are on the crystal's structure and ground state.", "r²SCAN puts the magnetic metals Cr, Fe and Co too low in energy beside many of their compounds, so one that has been made can seem unstable, most of all where that element is among its competing phases.", "r²SCAN can give a metal moments that are too large, or that the real one lacks, and can choose the wrong order."], "values": {"anisotropy_constant_MJ_per_m3": 0.4, "anisotropy_energy_meV_per_magnetic_atom": 0.046, "easy_axis": "a", "hard_axis": "c", "direction_is_clear_of_the_k_point_error": true, "anisotropy_field_T": 1.7, "magnetic_hardness_parameter": 1.2, "bound_on_the_energy_product_kJ_per_m3": 70, "spin_magnetisation_T": 0.59, "orbital_moments_μB": {"spins along a": {"Mn": 0.018, "Co1": 0.015, "Co2": 0.034, "Co3": 0.021}, "spins along b": {"Mn": 0.017, "Co1": 0.014, "Co2": 0.035, "Co3": 0.026}}}, "structure": {"cell": {"a": 2.896, "b": 3.985, "c": 7.972}, "sites": [["Mn", "1a", 0, 0, 0], ["Co", "1f", 0.5, 0.5, 0], ["Co", "1h", 0.5, 0.5, 0.5], ["Co", "2s", 0.5, 0, 0.2528], ["Al", "1c", 0, 0, 0.5], ["Al", "2r", 0, 0.5, 0.2466]], "relaxed_in": "r²SCAN", "starting_structure": "a calculated one from the Alexandria database"}, "ground_state": {"method": "r²SCAN", "program": "dft", "energy_above_hull_meV_per_atom": 20, "magnetic_order": "ferrimagnetic", "kind_of_order_is_decided_in_this_method": false}, "notes_on_the_results": {"notes": ["In the calculated order, spins are parallel out to 2.48 Å, and opposed in all of the Co2–Co3 pairs at 2.80 Å and in none of the Co1–Co3 pairs at 2.83 Å. An element's sites are numbered as they come in the structure. The real crystal's pattern can be another.", "Spin–orbit coupling is added to the collinear state by second variation. In r²SCAN the spin moments within atomic spheres are Mn 3.22, Co1 0.92, Co2 −0.74, Co3 0.87, Al2 −0.06 μB. The magnetic atoms are taken to be those of Mn, Co1, Co2 and Co3.", "The easiest direction is a. Spins along b cost 0.046 meV per magnetic atom more, and along c, the hardest, 0.115. The barrier between the first two is K = 0.40 MJ/m³, to within about 0.02 from the k-points and how they are summed.", "In meV per magnetic atom, the energy along b less that along a is made of +0.0356 from spin–orbit coupling in second variation with smearing, −0.0004 from removing the smearing and +0.0111 from the dipolar fields between the atoms (without a sample's shape). Half the change in each element's spin–orbit energy is Mn −0.0093, Co +0.0441, Al +0.0003. That splits what two elements cause together equally between them, and would add up to the first part if second order were exact.", "Orbital moments are means over a site's atoms, projected on orthogonalised (Löwdin) atomic orbitals, in second variation, and positive where parallel to the atom's spin.", "The dipolar part is summed over the spin density of the run without spin–orbit coupling. It leaves out each atom's field on itself, taking an atom to be all the points that lie nearest to it. With touching spheres as the atoms, it would be +0.0105 meV per magnetic atom, in place of +0.0111.", "In its projected form, r²SCAN sees the spin density only along the direction that is being tested, so a tilt of the spins away from that direction has no exchange field.", "The finest k-mesh has 4,096 points. The directions' energies are summed on it by tetrahedra, which have no smearing but converge more slowly with the k-mesh. The density, the spin and orbital moments and the elements' shares have a Gaussian smearing of 0.1 eV. The PAW data and the cutoff, of 561 eV, are the defaults of the DFT code."]}, "run_times": {"this_property": ["r²SCAN single point (8 atoms, 512 k-points, spin-polarised): 43 s on 4 vCPUs (Intel Xeon).", "NumPy and SciPy, dipolar sum over the spin density: 6 s on 4 vCPUs (Intel Xeon).", "r²SCAN single point with force-theorem magnetic anisotropy, continued from the converged state (8 atoms, 512 k-points, 4,096-point k-mesh for the non-self-consistent bands, spin-polarised): 6.9 min on 4 vCPUs (Intel Xeon).", "Together these used 31 vCPU-minutes."]}}